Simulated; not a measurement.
{"formula": "CuAg4", "space_group": "P4/nmm", "property": "optical response and colour of a metal", "method": {"name": "r²SCAN", "program": "dft", "known_error": "In our tests on 21 metals, its reflectance near 633 nm missed the measured one by 4 percentage points in the median, but by 19 to 28 in copper, TiN and AuAl₂, and in an earlier test by 38 in VN."}, "notes": ["The spectrum is that of independent particles, without local fields or spin–orbit coupling. The free electrons' damping isn't calculated, but taken as 0.1 eV. The transitions between bands are smeared by 0.1 eV, and their lifetimes, which would smooth peaks and dips, are left out.", "A reflectance is a flat surface's at normal incidence, and the colour is that of its mirror reflection in daylight. They and ε are means over polarisations. The film is free-standing and has that mean ε, and the sunlight is AM1.5G. The sphere is far smaller than the wavelength, and a value for a range is a mean over photon energy.", "r²SCAN puts the filled d bands of Cu and Ag too high, so any transitions from them begin too low, in a true metal by some tenths of an eV.", "The lowest plasmon is taken as the first energy at which ε₁ rises through zero with an ε₂ under 2, or under 5 if that zero is sharp."], "values": {"unscreened_plasma_energy_of_free_electrons_eV": 8.79, "least_unscreened_plasma_energy_over_polarisations_eV": 8.45, "polarisation_of_plasmon_and_onset": "none, as they are those of the mean ε", "lowest_plasmon_eV": null, "interband_onset_eV": null, "reflectance_percent": {"450 nm": 74, "550 nm": 89, "633 nm": 94, "650 nm": 94}, "permittivity_at_633_nm": {"ε1": -16, "ε2": 2.2}, "interband_ε2": {"0.5 eV": 12, "0.75 eV": 7.8, "1 eV": 3.2, "1.25 eV": 1.5, "1.5 eV": 1.3, "2 eV": 1.3, "3 eV": 2.1, "5 eV": 4.1}, "plasmonic_quality_−ε1/ε2_at_633_nm": 7.2, "colour_CIELAB": {"L*": 95, "a*": -1, "b*": 11, "C*": 11}, "sunlight_absorbed_by_an_opaque_piece_percent": 11, "daylight_through_a_10_nm_film_percent": 56, "width_of_hyperbolic_range_eV": 0.0, "absorption_of_a_small_sphere_in_water_um2_per_um3": {"400 to 700 nm": 45, "700 to 1350 nm": 0.56}, "mean_interband_ε2_from_800_to_2500_nm": 4.2}, "structure": {"origin_choice": 2, "cell": {"a": 2.892, "c": 19.272}, "sites": [["Cu", "2c", 0.25, 0.25, 0.0353], ["Ag", "2c", 0.25, 0.25, 0.2329], ["Ag", "2c", 0.25, 0.25, 0.4466], ["Ag", "2c", 0.25, 0.25, 0.6602], ["Ag", "2c", 0.25, 0.25, 0.8744]], "relaxed_in": "r²SCAN", "starting_structure": "a calculated one from the Open Quantum Materials Database"}, "ground_state": {"method": "r²SCAN", "program": "dft", "energy_above_hull_meV_per_atom": 32, "magnetic_order": "none"}, "notes_on_the_results": {"notes": ["The free electrons' plasma energy is 8.79 eV (9.0 across c and 8.4 along c). The mean ε₁ first rises through zero at 3.53 eV, but with an ε₂ of 3.6 that is too damped to count as a plasmon. With such a loss a zero counts only if its width is under a fifth of its energy, and this one's width is 2.02 eV. The mean ε has no plasmon up to 23 eV.", "Up to 8 eV, the mean ε₂ of the transitions between bands has a local peak of 5.9 at 4.0 eV. It is already over 1 at 0.3 eV, the lowest energy that is looked at, so no onset is given.", "Between 0.5 and 5 eV, a small sphere of it in water absorbs with its most prominent peak at 3.02 eV, where its cross-section for each volume is 135 μm² per μm³ and ε is −3.4 + 2.2i for the polarisation that absorbs most. The sphere's plasmon needs ε₁ near −3.5 and a small ε₂.", "From 3.49 eV to 3.60 eV, ε₁ is negative for one polarisation and positive for another. But to count as hyperbolic it has to be larger in size than ε₂ in both, and no such range is 0.05 eV wide. Within that stretch it comes nearest at 3.55 eV, where ε is 0.20 + 3.6i across c and −0.22 + 3.7i along c."]}, "run_times": {"this_property": ["r²SCAN single point with independent-particle optics (10 atoms, 484 k-points, 242-point k-mesh for the optics, 149 bands, k·p interpolation between the k-points): 3.8 min on 4 vCPUs (Intel Xeon)."]}}